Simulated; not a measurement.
{"formula": "Pd2Cu5Au", "space_group": "I4/mmm", "property": "Mössbauer parameters", "of": {"nucleus": "197Au"}, "method": {"name": "r²SCAN", "program": "dft", "known_error": "Those of linear gold(I) were 11 to 38% too small, and those of square-planar gold(III) up to 1.9 mm/s off, most of all where the measured one is near zero."}, "notes": ["Spin–orbit coupling is left out, which can move the gradients at and beside Au. In our tests it moved some heavy elements' by next to nothing, and Bi's in Bi₂Se₃ by over half."], "structure": {"cell": {"a": 5.454, "c": 7.103}, "sites": [["Pd", "4c", 0, 0.5, 0], ["Cu", "2a", 0, 0, 0], ["Cu", "8f", 0.25, 0.25, 0.25], ["Au", "2b", 0, 0, 0.5]], "relaxed_in": "r²SCAN", "starting_structure": "a calculated one from the Alexandria database"}, "values": {"sites": {"Au": {"isomer_shift_mm_per_s": null, "quadrupole_splitting_mm_per_s": 1.42, "Vzz_1e21_V_per_m2": 13.3, "asymmetry": 0, "Vzz_axis": "along c"}}}, "ground_state": {"method": "r²SCAN", "program": "dft", "energy_above_hull_meV_per_atom": 26, "magnetic_order": "none"}, "notes_on_the_results": {"notes": ["The parameters are for atoms at rest. Velocities are for the γ ray of 77.3 keV. The splitting has the sign of eQVzz, for the ground level's tabulated quadrupole moment Q of +547 mb (Stone, IAEA, INDC(NDS)-0833, 2021).", "At Au the isomer shift comes out as +2.45 mm/s.", "By Löwdin's projections in the DFT code, Au's d orbitals hold 9.72 electrons, and dxy + dx²−y² − (dxz + dyz)/2 − dz² is −0.01, with z along the axis of Vzz. These counts move charge from anions to cations, so they compare only between sites with like neighbours, and to about 0.03 electron. A positive imbalance makes Vzz more positive, but uneven p orbitals, which aren't counted, often outweigh it.", "The isomer shift is against a source in Pt, from the density at the nucleus by a straight line that is fitted to the measured shifts of 12 sites. It misses those by nearly a fifth of their range, so the shift isn't given as a value."]}, "run_times": {"this_property": ["r²SCAN single point with electric field gradients (8 atoms, 16×16×16 k-mesh): 1.9 min on 4 vCPUs (Intel Xeon).", "r²SCAN single point with electric field gradients on a coarser k-mesh as a check (8 atoms, 12×12×12 k-mesh): 19 s on 4 vCPUs (Intel Xeon).", "r²SCAN single point (8 atoms, 10×10×10 k-mesh): 56 s on 4 vCPUs (Intel Xeon).", "Together these used 13 vCPU-minutes."]}}